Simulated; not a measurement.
{"formula": "RbVP2S7", "space_group": "C2", "property": "surface energy and band edges", "of": {"face": "(1 0 -1)", "termination": "S, with P at 2.02 Å, S at 2.11 Å, S at 2.35 Å and RbVS at 2.64 Å beneath it as cut"}, "method": {"name": "r²SCAN+rVV10 on a slab, with HSE06 for the band edges that are marked so", "program": "dft", "known_error": "Magnets with a gap are untested, and on ten faces of other crystals ionisation energies were on average 0.8 eV too low in r²SCAN and 0.4 eV off in HSE06, and up to 1.7 and 1.1 too low."}, "notes": ["The slab was started in the crystal's magnetic order, and no other was tried at the face.", "The moments are sizes, for each element's outermost atoms, however deep those lie. Each is within a sphere whose radius is about 0.4 of its atom's shortest bond, so a change in that bond at the face changes the value by that alone.", "The cut isn't flat, but goes round some atoms.", "The cut breaks 10.4 Rb–S (3.43 to 4.13 Å) and 4.2 V–S (2.42 to 2.47 Å) bonds per nm², for the two new faces together.", "The slab's atoms weren't shaken in DFT, so any distortion that orders the orbitals at the face may have been missed. In our tests with a U on six faces whose ions have a choice of orbitals, shaking lowered two surface energies, by 12 and 23%.", "The slab is bare and stoichiometric. A learned potential (PET-OMat) chose its cut and starting positions, from which r²SCAN+rVV10 relaxed it, with its middle held. A reconstruction may have been missed.", "The remaining notes are on the crystal's structure and ground state.", "Without a U, the gap in r²SCAN+rVV10 of a compound with moments on an open d shell can be several times too narrow.", "r²SCAN+rVV10 can choose the wrong magnetic order, or give one to a crystal that really has none."], "caution": "Some of these results are doubtful; see the notes after them.", "values": {"surface_energy_J_per_m2": 0.33, "ionisation_energy_eV": 5.53, "electron_affinity_eV": 4.69, "ionisation_energy_hse06_eV": 6.42, "electron_affinity_hse06_eV": 4.0, "gap_at_face_eV": 0.85, "tensile_surface_stress_averaged_over_directions_N_per_m": -0.3, "outer_atoms_move_out_from_slab_middle_A": {"S": -1.16}, "moment_within_spheres_of_topmost_atoms_μB": {"V": 1.64}, "their_moment_within_spheres_in_the_crystal_μB": {"V": 1.69}}, "structure": {"cell": {"a": 8.589, "b": 9.572, "c": 6.431, "beta": 97.83}, "sites": [["Rb", "2a", 0, 0, 0], ["V", "2b", 0, 0.3837, 0.5], ["P", "4c", 0.198, 0.7398, 0.5851], ["S", "2b", 0, 0.875, 0.5], ["S", "4c", 0.1322, 0.5672, 0.7286], ["S", "4c", 0.1602, 0.3589, 0.2116], ["S", "4c", 0.1915, 0.221, 0.6732]], "relaxed_in": "r²SCAN+rVV10", "starting_structure": "a calculated one from the Materials Project", "slab": {"atoms": 66, "thickness_A": 16.4, "surface_cell": {"a": 9.57, "b": 10.0, "gamma": 90.0}}}, "ground_state": {"method": "r²SCAN+rVV10", "program": "dft", "energy_above_hull_meV_per_atom": 0, "magnetic_order": "antiferromagnetic"}, "notes_on_the_results": {"notes": ["Relaxing moves S atoms by up to 2.4 Å, so the values are of a face that has rearranged, and may no longer end as it was cut.", "Another cut of this face gives 0.49 J/m²."]}, "run_times": {"this_property": ["The learned potential PET-OMat, first guess at the structure, which DFT may not use (22 atoms): 13 s on 4 vCPUs (Intel Xeon).", "The learned potential PET-OMat, screening and relaxations of candidate slabs, 4 runs (at most 96 atoms): from 1.7 min (1 face) to 7.9 min (14 faces) on 16 vCPUs (AMD EPYC), summing to 14 min.", "r²SCAN+rVV10 relaxation in a fixed cell, 10 runs (spin-polarised, cell with vacuum): from 2.3 min (44 atoms, 9 k-points, 7 steps) to 8.9 min (66 atoms, 9 k-points, 8 steps) on 16 vCPUs, summing to 48 min.", "r²SCAN+rVV10 relaxation in a fixed cell, 2 runs (110 atoms, 16 k-points, spin-polarised, cell with vacuum): 8.8 min (5 steps) and 15 min (9 steps) on 32 vCPUs (Intel Xeon).", "r²SCAN+rVV10 single point, 24 runs (spin-polarised): from 11 s (22 atoms, 63 k-points) to 26 min (110 atoms, 25 k-points, cell with vacuum) on 16 vCPUs, summing to 1.7 h.", "r²SCAN+rVV10 single point, 2 runs (110 atoms, 25 k-points, spin-polarised, cell with vacuum): 8.5 to 13 min each on 32 vCPUs (Intel Xeon).", "r²SCAN+rVV10 single point with band energies, 5 runs (spin-polarised): from 10 s (22 atoms, 16 k-points, bands at 1 k-point) to 7.0 min (66 atoms, 9 k-points, bands at 14 k-points, cell with vacuum) on 16 vCPUs (Intel Xeon), summing to 17 min.", "r²SCAN+rVV10 single point with band energies, 2 runs (110 atoms, 25 k-points, bands at 14 k-points, spin-polarised, cell with vacuum): 14 to 16 min each on 32 vCPUs (Intel Xeon).", "HSE06 single point with band energies (22 atoms, 16 k-points, bands at 1 k-point, spin-polarised): 51 s on 16 vCPUs (Intel Xeon).", "HSE06 single point, 5 runs (4 k-points, spin-polarised, cell with vacuum): from 3.9 min (44 atoms) to 20 min (66 atoms) on 16 vCPUs (Intel Xeon), summing to 52 min.", "Together these used 103 vCPU-hours.", "These runs were for 7 cuts of its faces together."]}}